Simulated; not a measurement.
{"molecule": "Ni(CO)2(N2)", "what": "The cross section and rate for the ionisation of dicarbonyl(dinitrogen)nickel by electrons, with its polarisability, in the gas", "formula": "C2N2NiO2", "ligands": {"CO": "carbonyl", "N2": "dinitrogen"}, "about": "Each species is calculated as one molecule in vacuum, in its lowest form found. Molecules are chosen to fill series, and some have never been made.", "series": ["The ions of M(CO)2(N2), in the gas", "The ions of Ni(CO)2L (L neutral), in the gas", "The ions of Ni(CO)ₙ(N2), in the gas"], "method": {"structure": "The lowest form found of the neutral, a singlet, from starts that the learned potential OrbMol-v2 proposed. It was relaxed in ωB97X-D3(BJ), in PySCF.", "cross_section": "The binary-encounter-Bethe (BEB) model of Kim and Rudd (Phys. Rev. A 50, 3954), a formula with no fitted constant, on the binding and kinetic energies of Hartree–Fock orbitals from PySCF 2.15.1. Those are in def2-TZVP. The level with the largest share (81%) of the orbital that ωB97X-D3(BJ)'s ion lacks is moved to ωB97M-V's vertical ionisation energy, as is any that lies above that, and the others keep Hartree–Fock's energies, which are often too deep. The rates depend strongly on those levels, so they're rougher than the peak. It's the total over all the ions that a collision gives, but leaves out excitation followed by autoionisation. Orbitals of like energies are listed together. Atoms beyond Ne have that basis uncontracted, and SBKJC core potentials, after Huo and Kim (Chem. Phys. Lett. 319, 576). Ionisation from those cores is left out.", "on_G₀W₀'s_levels": "The same sum, on ωB97X-D3(BJ)'s orbitals in that basis, with their binding energies from PySCF's G₀W₀ (density-fitted, by analytic continuation), and with no level moved. Each estimates a band of the photoelectron spectrum, without spin–orbit coupling, though beyond about 20 eV a real band often breaks up into satellites. Levels that DFT puts deeper than 40 eV only keep DFT's energies, and are marked so. A level's make-up is Löwdin's, in the free atoms' orbitals.", "dipole_and_polarisability": "ωB97M-V without its VV10 term, in PySCF, with all electrons in x2c-TZVPPall and diffuse functions. The polarisability is the electronic part alone, from the dipole in small static fields."}, "checks_against_measurements": ["On 1 measured peak cross section of a transition metal's compound, BEB on Hartree–Fock's levels is off by 0.30 Å² (2.0%), but that is too few to judge. BEB on G₀W₀'s levels is off by 9.7%.", "The rates, and the cross sections away from the peak, aren't checked.", "On 23 measured first photoelectron bands of transition metals' compounds (mostly closed shells), G₀W₀ is off by a mean of 0.25 eV (2.6%) and at most 0.7 eV, which passes the limit of 5% that was set beforehand. Their deeper levels aren't checked.", "On 16 measured polarisabilities (of hydrides, halides, three metallocenes and OsO4), ωB97M-V is off by a mean of 0.31 Å³ (3.6%), which passes the limit of 6% that was set beforehand, as do its trends. It had no case like this one, so this counts as unchecked."], "doubts": ["Some of these results are doubtful; see the notes after them."], "vertical_ionisation_energy_eV": {"ωB97M-V": 7.83, "PBE0-D3(BJ)": 8.05, "r²SCAN-D4": 8.65, "B2GP-PLYP-D3(BJ)": 9.72, "CCSD(T)": 8.38}, "Hartree–Fock_orbitals_[binding_eV,kinetic_eV,electrons]": [[9.1, 158.3, 2], [9.9, 167.9, 2, "moved to the ionisation energy"], [11.1, 207.0, 2], [11.6, 212.1, 4], [16.8, 69.4, 2], [17.1, 54.8, 8], [17.6, 60.7, 2], [17.8, 47.2, 4], [18.8, 57.3, 2], [21.6, 70.3, 4], [23.0, 62.1, 2], [40.8, 77.8, 4], [41.0, 69.7, 2], [84.6, 125.4, 6], [130.4, 66.1, 2], [309.2, 436.2, 4], [427.7, 602.1, 4], [561.8, 794.4, 4]], "BEB_cross_section_Å²": {"8 eV": 0.00979, "10 eV": 0.184, "12 eV": 0.451, "15 eV": 0.971, "20 eV": 2.26, "30 eV": 5.51, "50 eV": 8.98, "70 eV": 10.4, "100 eV": 11.0, "200 eV": 10.1, "500 eV": 6.77, "1000 eV": 4.37}, "its_peak": {"eV": 109, "Å²": 11.0}, "BEB_rate_coefficient_for_Maxwellian_electrons_m³_per_s": {"kT = 2 eV": {"value": 2.4e-16, "with_the_methods'_highest_and_lowest_ionisation_energies": [1.2e-16, 2.4e-16]}, "kT = 3 eV": {"value": 1.6e-15, "with_the_methods'_highest_and_lowest_ionisation_energies": [1.1e-15, 1.6e-15]}, "kT = 5 eV": {"value": 9.7e-15, "with_the_methods'_highest_and_lowest_ionisation_energies": [7.9e-15, 9.7e-15]}, "kT = 10 eV": {"value": 5.6e-14, "with_the_methods'_highest_and_lowest_ionisation_energies": [5.1e-14, 5.6e-14]}}, "on_G₀W₀'s_levels": {"G₀W₀_levels_[binding_eV,kinetic_eV,electrons,make-up]": [[7.9, 167.6, 2, "65% Ni 3d"], [8.0, 210.4, 2, "89% Ni 3d"], [8.2, 174.0, 2, "69% Ni 3d"], [8.3, 213.3, 2, "92% Ni 3d"], [8.5, 206.0, 2, "89% Ni 3d"], [14.8, 71.8, 2, "33% C 2s, 26% C 2p"], [15.7, 61.3, 2, "20% N 2p, 20% O 2p"], [15.9, 56.2, 8, "66% O 2p, 29% C 2p"], [16.4, 57.1, 2, "39% N 2p, 21% N 2s"], [16.9, 48.0, 4, "94% N 2p"], [19.0, 70.5, 4, "50% O 2p, 21% C 2s"], [20.0, 62.0, 2, "44% N 2s, 42% N 2p"], [34.8, 79.0, 4, "58% O 2s"], [35.1, 70.8, 2, "68% N 2s, 28% N 2p"], [73.0, 125.3, 6, "99% Ni 3p", "DFT's"], [113.9, 65.9, 2, "97% Ni 3s", "DFT's"], [282.8, 435.4, 4, "100% C 1s", "DFT's"], [395.7, 601.3, 4, "100% N 1s", "DFT's"], [525.2, 793.7, 4, "100% O 1s", "DFT's"]], "BEB_cross_section_Å²": {"8 eV": 0.00329, "10 eV": 0.477, "12 eV": 1.0, "15 eV": 1.69, "20 eV": 3.7, "30 eV": 7.55, "50 eV": 11.4, "70 eV": 12.9, "100 eV": 13.4, "200 eV": 12.1, "500 eV": 8.05, "1000 eV": 5.17}, "its_peak": {"eV": 103, "Å²": 13.4}, "BEB_rate_coefficient_for_Maxwellian_electrons_m³_per_s": {"kT = 2 eV": 5.1e-16, "kT = 3 eV": 3e-15, "kT = 5 eV": 1.6e-14, "kT = 10 eV": 7.9e-14}, "agreement": "Its first level, at 7.94 eV, is 1% above ωB97M-V's vertical ionisation energy without its spin–orbit shift. Its peak is 22% above that on Hartree–Fock's levels, and its rate at kT = 3 eV is 87% above theirs."}, "in_ωB97M-V": {"dipole_moment_D": 1.37, "mean_polarisability_Å³": 11.2}, "atoms_in_ωB97X-D3(BJ)_Å": "Ni 0.000 0.000 0.000; C 0.797 -1.039 -1.220; O 1.324 -1.632 -2.034; C 0.022 1.780 -0.175; O 0.078 2.902 -0.354; N -0.871 -0.789 1.484; N -1.375 -1.246 2.342", "notes_on_the_results": {"doubts": ["ωB97M-V is 0.54 eV from CCSD(T) for the vertical ionisation energy, so the main value is unsure.", "CCSD(T) is unsure, since its triples move it by 1.01 eV for the vertical ionisation energy.", "The double hybrid lies 1.07 eV outside the other functionals' range for the vertical ionisation energy. Either side may be wrong, as where one determinant describes a species badly.", "In B2GP-PLYP-D3(BJ), Ni(CO)2(N2)⁺ at the neutral's structure slid away from the electronic state that it started in."]}, "run_times": ["ωB97X-D3(BJ) relaxations of a neutral species, with its vibrations, and its single points in four functionals and with spin–orbit coupling, and its ions at that structure, its Hartree–Fock orbitals and its dipole in small fields, in PySCF (7 atoms): 732 s on 8 vCPUs (AMD EPYC).", "ωB97X-D3(BJ) single points of a neutral and its cation, with the neutral's Hartree–Fock orbitals and G0W0 levels, in PySCF (7 atoms): 136 s on 4 vCPUs (Intel Xeon)."]}